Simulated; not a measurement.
{"formula": "C10H4Ba2O9", "space_group": "C2/c", "property": "band gap", "method": {"name": "HSE06, without phonons or spin–orbit coupling, but for the values that name the coupling", "program": "dft", "known_error": "In our tests on 150 semiconductors to which it gave 1 to 4 eV, HSE06 missed the measured gap by 0.3 eV on average, and was up to about 1 eV too narrow in ionic ones."}, "notes": ["HSE06's band edges were sought on its k-mesh, at points where the ground state's bands lie at or near their edges, and where its own levels pointed to a narrower gap. So a place that symmetry doesn't fix is usually taken from those bands, and is only rough.", "Coordinates of k are in the reciprocal axes of the conventional cell."], "values": {"band_gap_eV": 3.75, "gap_type": "indirect, but nearly direct", "valence_top_at": "Γ", "conduction_bottom_at": "near k = (0.4, 0, −0.4)", "least_direct_gap_eV": 3.77, "least_direct_gap_at": "Γ", "band_gap_with_spin_orbit_eV": 3.75}, "structure": {"cell": {"a": 7.784, "b": 17.489, "c": 8.97, "beta": 115.08}, "sites": [["Ba", "4e", 0, 0.0294, 0.25], ["Ba", "4e", 0, 0.4315, 0.25], ["H", "8f", 0.0646, 0.3115, 0.6133], ["H", "8f", 0.1084, 0.2201, 0.2935], ["C", "8f", 0.0739, 0.2846, 0.9386], ["C", "8f", 0.0852, 0.2057, 0.9603], ["C", "8f", 0.0936, 0.16, 0.5874], ["C", "8f", 0.2051, 0.4118, 0.9337], ["C", "8f", 0.2355, 0.3287, 0.9763], ["O", "4e", 0, 0.1854, 0.25], ["O", "8f", 0.0799, 0.0872, 0.5726], ["O", "8f", 0.1742, 0.4569, 0.0302], ["O", "8f", 0.1986, 0.4319, 0.7968], ["O", "8f", 0.2505, 0.1936, 0.6424]], "relaxed_in": "r²SCAN+rVV10", "starting_structure": "a measured one from the Crystallography Open Database"}, "ground_state": {"method": "r²SCAN+rVV10", "program": "dft", "energy_above_hull_meV_per_atom": 121, "band_gap_eV": 2.96, "magnetic_order": "none"}, "notes_on_the_results": {"notes": ["Spin–orbit coupling doesn't change the gap in r²SCAN on this structure, and so is taken not to change HSE06's."]}, "run_times": {"this_property": ["HSE06 single point with band energies (50 atoms, 20 k-points, bands at 5 k-points): 37 s on 32 vCPUs (AMD EPYC).", "r²SCAN single point, 2 runs (50 atoms): 9 s (20 k-points) and 21 s (80 k-points) on 16 vCPUs (AMD EPYC).", "r²SCAN single point with band energies, 2 runs (50 atoms, 20 k-points): 14 s (bands at 33 k-points) and 19 s (bands at 65 k-points) on 16 vCPUs (AMD EPYC).", "r²SCAN+SOC single point with band energies (50 atoms, 20 k-points, with a search for the band edges over many further k-points): 31 s on 16 vCPUs (AMD EPYC).", "Together these used 45 vCPU-minutes.", "Of these, the runs added for a study of the band edges with spin–orbit coupling (methods run: r²SCAN, r²SCAN+SOC) used 25 vCPU-minutes.", "A calculation may also rest on runs that weren't added for it."]}}